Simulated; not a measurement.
{"formula": "C10H13Cl3S2Se", "space_group": "P-1", "property": "spin–orbit splittings at the band edges", "method": {"name": "r²SCAN with spin–orbit coupling", "program": "dft", "known_error": "In our tests on 11 semiconductors with no atom heavier than tellurium, r²SCAN's split-off energies were typically 5% under the measured ones (in Carrier and Wei, arXiv:cond-mat/0403409), while its gaps are usually too narrow, and its spin splittings have had only one test against measurement (Sakano et al., arXiv:1205.3005)."}, "notes": ["The bands, and so the gap, were made self-consistent with spin–orbit coupling, with no atom moved.", "The crystal has an inversion, which with time reversal keeps every level twofold, so no band's spins are split.", "Coordinates of k are in the reciprocal axes of the conventional cell.", "The remaining notes are on the crystal's structure and ground state.", "In a crystal of molecules, the gap in r²SCAN+rVV10 was typically 35 to 45% narrower than by G₀W₀ in our tests."], "structure": {"cell": {"a": 7.552, "b": 9.14, "c": 10.848, "alpha": 95.3, "beta": 96.45, "gamma": 106.57}, "sites": [["C", "2i", 0.009, 0.1147, 0.1655], ["C", "2i", 0.0915, 0.7327, 0.0276], ["C", "2i", 0.0827, 0.0394, 0.2682], ["C", "2i", 0.0831, 0.3285, 0.0447], ["C", "2i", 0.1313, 0.2519, 0.1421], ["C", "2i", 0.1655, 0.9466, 0.907], ["C", "2i", 0.1869, 0.2876, 0.458], ["C", "2i", 0.2148, 0.8691, 0.0035], ["C", "2i", 0.3013, 0.6325, 0.7463], ["C", "2i", 0.3169, 0.3046, 0.224], ["H", "2i", 0.0127, 0.9962, 0.6642], ["H", "2i", 0.0609, 0.3043, 0.4102], ["H", "2i", 0.128, 0.9417, 0.2341], ["H", "2i", 0.1317, 0.6745, 0.1037], ["H", "2i", 0.1567, 0.2204, 0.535], ["H", "2i", 0.1811, 0.4336, 0.0259], ["H", "2i", 0.1809, 0.6437, 0.7886], ["H", "2i", 0.2613, 0.0527, 0.8881], ["H", "2i", 0.2912, 0.3979, 0.4921], ["H", "2i", 0.2902, 0.5108, 0.7265], ["H", "2i", 0.3064, 0.6882, 0.6613], ["H", "2i", 0.3505, 0.9155, 0.0608], ["H", "2i", 0.3563, 0.4246, 0.2671], ["Se", "2i", 0.4037, 0.8126, 0.3761], ["S", "2i", 0.2892, 0.1834, 0.3528], ["S", "2i", 0.4964, 0.2716, 0.1393], ["Cl", "2i", 0.1226, 0.6214, 0.3446], ["Cl", "2i", 0.2839, 0.954, 0.5629], ["Cl", "2i", 0.4748, 0.2923, 0.7822]], "relaxed_in": "r²SCAN+rVV10", "starting_structure": "a measured one from the Crystallography Open Database"}, "values": {"r²SCAN_gap_without_the_coupling_eV": 2.62, "r²SCAN_gap_with_the_coupling_eV": 2.55, "valence_top_at": "zone-boundary point k = (0.5, 0, −0.5)", "conduction_bottom_at": "zone-boundary point k = (0.5, 0, −0.5)", "valence_spin_splitting_meV": 0, "valence_spin_splitting_coefficient_α_eV_Å": 0, "conduction_spin_splitting_meV": 0, "conduction_spin_splitting_coefficient_α_eV_Å": 0}, "ground_state": {"method": "r²SCAN+rVV10", "program": "dft", "energy_above_hull_meV_per_atom": 103, "magnetic_order": "none"}, "notes_on_the_results": {"notes": ["Without the coupling, neither edge is a threefold level that lies clear of the other bands, so no split-off energy is given."]}, "run_times": {"this_property": ["r²SCAN single point, 2 runs (58 atoms): 6 s (18 k-points) and 17 s (60 k-points) on 16 vCPUs (AMD EPYC).", "r²SCAN single point with band energies, 2 runs (58 atoms, 18 k-points): 17 s (bands at 66 k-points) and 46 s (bands at 47 k-points) on 16 vCPUs.", "r²SCAN+SOC single point with band energies (58 atoms, 18 k-points, with a search for the band edges over many further k-points): 34 s on 16 vCPUs (AMD EPYC).", "Together these used 32 vCPU-minutes."]}}